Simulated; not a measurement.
{"formula": "Rb3Hg2Cl2F5", "space_group": "I4/mmm", "property": "electric field gradients and quadrupole couplings", "method": {"name": "r²SCAN", "program": "dft", "known_error": "These runs use's own PAW data, which differ from the ground state's."}, "notes": ["The gradients are for atoms at rest. Vzz is the tensor's principal value of largest size. A coupling is the size of eQVzz/h, for the isotope's tabulated quadrupole moment Q (Stone, IAEA, INDC(NDS)-0833, 2021). A site's number counts its element's sites in the structure's order.", "Spin–orbit coupling is left out, which can move the gradients at and beside Hg. In our tests it moved some heavy elements' by next to nothing, and Bi's in Bi₂Se₃ by over half.", "We haven't compared a gradient at Hg with measurement, so the known error doesn't cover it.", "The remaining notes are on the crystal's structure and ground state.", "The gap of a halide in r²SCAN is typically 25 to 35% too narrow, by our tests."], "values": {"sites": {"Rb1": {"Vzz_1e21_V_per_m2": 1.34, "asymmetry": 0.0, "isotope": "87Rb", "quadrupole_coupling_size_MHz": 4.34, "highest_NQR_line_MHz": 2.17}, "Rb2": {"Vzz_1e21_V_per_m2": 0.88, "asymmetry": 0.0, "isotope": "87Rb", "quadrupole_coupling_size_MHz": 2.83, "highest_NQR_line_MHz": 1.41}, "Hg": {"Vzz_1e21_V_per_m2": -11.7, "asymmetry": 0.0, "Vzz_axis": "along c (towards a neighbouring F)", "isotope": "201Hg", "quadrupole_coupling_size_MHz": 109, "highest_NQR_line_MHz": 54.6}, "Cl": {"Vzz_1e21_V_per_m2": 13.1, "asymmetry": 0.0, "isotope": "35Cl", "quadrupole_coupling_size_MHz": 25.9, "highest_NQR_line_MHz": 13.0}, "F1": {"Vzz_1e21_V_per_m2": 13.4, "asymmetry": 0.0}, "F2": {"Vzz_1e21_V_per_m2": 9.66, "asymmetry": 0.11}}}, "structure": {"cell": {"a": 4.664, "c": 24.227}, "sites": [["Rb", "2a", 0, 0, 0], ["Rb", "4e", 0, 0, 0.1643], ["Hg", "4e", 0, 0, 0.4078], ["Cl", "4e", 0, 0, 0.3038], ["F", "2b", 0, 0, 0.5], ["F", "8g", 0, 0.5, 0.0858]], "relaxed_in": "r²SCAN", "starting_structure": "a calculated one from the Alexandria database"}, "ground_state": {"method": "r²SCAN", "program": "dft", "energy_above_hull_meV_per_atom": 1, "magnetic_order": "none"}, "run_times": {"this_property": ["r²SCAN single point with electric field gradients (12 atoms, 144 k-points): 13 s on 4 vCPUs (Intel Xeon)."]}}